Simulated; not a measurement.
{"formula": "AgInAl4Se8", "space_group": "C2", "property": "effective masses", "method": {"name": "r²SCAN+rVV10 without spin–orbit coupling or phonons, as the bare bands' conductivity masses, averaged over each edge's carriers at 300 K", "program": "The DFT code and BoltzTraP2 26.3.1", "known_error": "In our tests against HSE06 with spin–orbit coupling, r²SCAN's mean masses were 8% off for the electrons of 12 semiconductors and 13% off for the holes of nine, which were mostly too light."}, "notes": ["A carrier's mass is the harmonic mean over directions.", "The distance to the next band is the least at one k-point, among the states within 0.1 eV of the edge.", "Spin–orbit coupling on its heavy atoms can change the masses markedly.", "The remaining notes are on the crystal's structure and ground state.", "r²SCAN+rVV10 puts Cu's and Ag's filled d levels too high, so such a compound's gap is typically 0.6 to 1.1 eV too narrow, and can close."], "values": {"electron_mass_mₑ": 0.25, "electron_masses_by_direction_mₑ": {"at 5° from c": 0.19, "at 5° from the normal to the bc plane": 0.23, "along b": 0.36}, "electron_density_of_states_mass_mₑ": 0.24, "effective_density_of_conduction_states_at_300_K_per_cm3": 3e+18, "conduction_bottom_at": "Γ", "distance_to_the_next_conduction_band_eV": 1.19, "hole_mass_mₑ": 2.9, "hole_masses_by_direction_mₑ": {"at 19° from the normal to the bc plane": 1.9, "along b": 3.8, "at 19° from c": 3.9}, "hole_density_of_states_mass_mₑ": 4.7, "effective_density_of_valence_states_at_300_K_per_cm3": 2.6e+20, "valence_top_at": "Γ", "distance_to_the_next_valence_band_eV": 0.0}, "structure": {"cell": {"a": 8.102, "b": 10.757, "c": 8.107, "beta": 90.42}, "sites": [["Ag", "2a", 0, 0, 0], ["In", "2b", 0, 0.5121, 0.5], ["Al", "2a", 0, 0.5201, 0], ["Al", "2b", 0, 0.9911, 0.5], ["Al", "4c", 0.2419, 0.7567, 0.243], ["Se", "4c", -0.0013, 0.3735, 0.7663], ["Se", "4c", 0.0105, 0.863, 0.734], ["Se", "4c", 0.227, 0.1411, 0.4978], ["Se", "4c", 0.2393, 0.6441, 0.9938]], "relaxed_in": "r²SCAN+rVV10", "starting_structure": "a calculated one from the Materials Project"}, "ground_state": {"method": "r²SCAN+rVV10", "program": "dft", "energy_above_hull_meV_per_atom": 1, "magnetic_order": "none"}, "run_times": {"this_property": ["r²SCAN+rVV10 single point with band energies, 6 runs (14 atoms, 30 k-points): from 19 s (bands at 44 k-points) to 68 s (bands at 320 k-points) on 16 vCPUs (AMD EPYC), summing to 4.8 min.", "BoltzTraP2, band interpolation and Boltzmann transport (14 atoms, 4 bands, 759 irreducible k-points): 24 s on 4 vCPUs (AMD EPYC).", "Together these used 78 vCPU-minutes."]}}